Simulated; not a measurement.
{"material": "amorphous Zr₀.₉Hf₀.₁O₂ on monolayer MoTe₂", "family": "amorphous insulators on monolayer channels", "design": {"channel": "MoTe2", "host": "Zr", "guest": "Hf", "share": 0.1, "nitrogen": 0}, "what": "one periodic stack of amorphous Zr₀.₉Hf₀.₁O₂ and monolayer MoTe₂, with two interfaces", "formula": "Hf5Mo12Zr41H8O96Te24", "method": "A stack is periodic, with one perfect trigonal prismatic sheet of 12 formula units between the two faces of a film of the insulator. The film was melted and quenched alone by the learned potential PET-MAD, with every mass set to 25 u, and four hydrogens on each face, which extra anions balance (two H₂O in an oxide). Restraints kept it within 21 Å, the anions apart, and each hydrogen on an anion near its face. That potential, with D3's dispersion, laid the sheet on the film and set the stack's height. Then r²SCAN+rVV10 relaxed its atoms for up to about eight steps at Γ, and r²SCAN at one other k-point lined up the sheet and the film's middle by the potentials at their atoms. The insulator's edges are medians over 6 cells of the glass alone, which PET-MAD quenched and r²SCAN relaxed. They are from PBE0 with 1/ε∞ of exact exchange, in one snapshot of PET-MAD's zero-point and 300 K vibrations. The sheet is cut from the 2H crystal, as r²SCAN+rVV10 relaxes that. Its edges are the free sheet's in HSE06, each moved as spin–orbit coupling moves r²SCAN's. The code is our DFT code, but for the crystal, the spin–orbit shifts and the glass's ε∞, which are VASP's.", "check_against_measurements": {"summary": "This method failed its check, against 20 barriers for holes by photoemission on MoS₂ and WS₂ of one or more layers. A change of insulator was 1.31 eV off (root mean square), where 0.5 was allowed and predicting no change gives 1.28. The values were 1.0 eV off, and the worst, one each of TiO₂ and ZnO, 2.5 eV. Three changes of channel on silica were 0.95 eV off, against 0.57. Six conduction edges by internal photoemission were from 0.4 eV too low to 1.4 eV too high. These figures are from before hydrogen was tethered to the anions in the melt. The channel's gap, which the barrier for electrons subtracts, is unchecked, as are the density, the permittivity and the bonds.", "properties": {}}, "caveats": ["The barriers rest on the dipoles of the film's faces, which the potential and the assumed amount of hydrogen set, and the standard errors leave that out. The potential feels no long-range field, and nothing keeps a film unpolarised. So a stack's barriers are for the film's middle, between faces whose own can differ by 2 eV. An insulator that is grown on a sheet may meet it quite differently, and its screening of the sheet's gap isn't included.", "A stack has a gap if r²SCAN gives it over 0.3 eV at its one k-point. The others are averaged in, and the mean is unsound if they are the majority.", "By our own rule, a cell is partly crystallised if its cations' strongest Bragg peak is over half a perfect crystal's. Glassy ones have 0.15 to 0.4 of it, and some lie between.", "The hybrid's gaps of these glasses can miss those of real films by about 2 eV either way. Silica's is 9.9 eV against a measured 8.9 (Afanas'ev and Stesmans, 2000).", "The quick quench leaves defects in some films, such as molecules of water, or silicon with under four anions."], "this_stack": {"electron_barrier_ev": 1.155, "hole_barrier_ev": 3.047, "r2scan_gap_at_one_k_point_ev": 1.516}, "mean_of_all_stacks": {"electron_barrier_ev": 1.371, "hole_barrier_ev": 2.832, "percent_with_a_gap": 100.0}, "partly_crystallised": false, "strongest_bragg_peak_of_the_cations": 0.231, "closest_pair_across_without_hydrogen": {"atoms": "Te–O", "angstrom": 3.15}, "hydrogens_on_no_anion": 0, "oxygens_with_two_or_more_hydrogens": 0, "quench_ps": 13.8, "structure_from_learned_potential": {"lattice_angstrom": [[12.271, 0.0, 0.0], [-6.135, 10.627, 0.0], [0.0, 0.0, 26.449]], "sites_fractional": [["Mo", 0.17, 0.6748, 0.0686], ["Te", 0.8377, 0.3412, 0.0008], ["Te", 0.8383, 0.3427, 0.1371], ["Mo", 0.3377, 0.0105, 0.0688], ["Te", 0.0041, 0.6751, 0.0005], ["Te", 0.0033, 0.6752, 0.1361], ["Mo", 0.1712, 0.1757, 0.0682], ["Te", 0.8377, 0.8424, 0.0003], ["Te", 0.8384, 0.8426, 0.136], ["Mo", 0.3384, 0.5101, 0.0684], ["Te", 0.0045, 0.176, 0.0004], ["Te", 0.0045, 0.1753, 0.1362], ["Mo", 0.506, 0.8423, 0.068], ["Te", 0.1713, 0.5092, 0.0005], ["Te", 0.1713, 0.5094, 0.1365], ["Mo", 0.5049, 0.3435, 0.0694], ["Te", 0.1716, 0.0091, 0.0002], ["Te", 0.1705, 0.0095, 0.1362], ["Mo", 0.6711, 0.676, 0.0683], ["Te", 0.3388, 0.343, 0.0007], ["Te", 0.3369, 0.3424, 0.1364], ["Mo", 0.8378, 0.0092, 0.0682], ["Te", 0.5047, 0.6759, 0.9998], ["Te", 0.505, 0.676, 0.1361], ["Mo", 0.6721, 0.1754, 0.0693], ["Te", 0.3368, 0.8423, 0.0015], ["Te", 0.3397, 0.8426, 0.1348], ["Mo", 0.8374, 0.5083, 0.0685], ["Te", 0.5069, 0.1783, 0.0023], ["Te", 0.5047, 0.1757, 0.1371], ["Mo", 0.005, 0.8427, 0.0683], ["Te", 0.6706, 0.5088, 0.0007], ["Te", 0.6722, 0.5101, 0.1366], ["Mo", 0.0048, 0.3427, 0.0687], ["Te", 0.6709, 0.009, 0.0], ["Te", 0.6714, 0.008, 0.1364], ["Zr", 0.6683, 0.2698, 0.3492], ["Zr", 0.0541, 0.5506, 0.7141], ["O", 0.5473, 0.192, 0.2936], ["O", 0.4031, 0.438, 0.819], ["O", 0.4016, 0.0256, 0.449], ["O", 0.1539, 0.9076, 0.6207], ["O", 0.0393, 0.7033, 0.6754], ["O", 0.7082, 0.9107, 0.6247], ["O", 0.984, 0.1292, 0.3026], ["O", 0.7491, 0.6985, 0.4328], ["Zr", 0.6812, 0.0401, 0.428], ["O", 0.2577, 0.3687, 0.6343], ["O", 0.2618, 0.0214, 0.5222], ["O", 0.3863, 0.6605, 0.7922], ["O", 0.0037, 0.6483, 0.5691], ["O", 0.8827, 0.5088, 0.7365], ["Zr", 0.8054, 0.518, 0.5774], ["O", 0.6756, 0.8299, 0.8303], ["O", 0.3319, 0.2062, 0.4503], ["O", 0.1257, 0.2733, 0.7923], ["O", 0.7912, 0.9534, 0.7378], ["O", 0.6072, 0.395, 0.5773], ["O", 0.2182, 0.0792, 0.3728], ["Zr", 0.5296, 0.7792, 0.5019], ["Zr", 0.831, 0.8708, 0.7912], ["O", 0.8961, 0.8625, 0.6617], ["O", 0.7655, 0.6074, 0.643], ["O", 0.4736, 0.8474, 0.5645], ["O", 0.8596, 0.1798, 0.4947], ["O", 0.5359, 0.1765, 0.5261], ["O", 0.4379, 0.6986, 0.3572], ["O", 0.5365, 0.9524, 0.3832], ["Zr", 0.5175, 0.8329, 0.825], ["O", 0.7773, 0.8637, 0.3438], ["O", 0.9179, 0.1241, 0.6006], ["O", 0.0361, 0.8484, 0.4974], ["Zr", 0.1256, 0.1041, 0.7797], ["O", 0.5365, 0.8919, 0.7401], ["O", 0.5746, 0.031, 0.821], ["Zr", 0.0852, 0.7037, 0.4925], ["O", 0.2266, 0.0507, 0.7026], ["O", 0.0981, 0.1239, 0.5162], ["Hf", 0.9981, 0.5347, 0.3804], ["O", 0.6309, 0.8392, 0.4372], ["O", 0.3363, 0.8651, 0.8088], ["O", 0.0255, 0.9115, 0.7584], ["O", 0.464, 0.7425, 0.6558], ["O", 0.4412, 0.0277, 0.6007], ["O", 0.1988, 0.6191, 0.3906], ["O", 0.3127, 0.3089, 0.7354], ["O", 0.5903, 0.4253, 0.4736], ["Zr", 0.4485, 0.3234, 0.7887], ["Zr", 0.9615, 0.2603, 0.3515], ["O", 0.5386, 0.3179, 0.3853], ["O", 0.0064, 0.3535, 0.5716], ["O", 0.0028, 0.9718, 0.4293], ["O", 0.7011, 0.1264, 0.5879], ["O", 0.2027, 0.6158, 0.647], ["O", 0.8159, 0.2099, 0.7806], ["O", 0.6049, 0.9883, 0.4981], ["Hf", 0.8755, 0.268, 0.6258], ["Zr", 0.1055, 0.9861, 0.5624], ["O", 0.3665, 0.0107, 0.8992], ["Zr", 0.7408, 0.7461, 0.605], ["Zr", 0.4109, 0.9716, 0.5265], ["Zr", 0.5088, 0.2251, 0.4546], ["O", 0.7521, 0.6401, 0.5427], ["Zr", 0.2035, 0.9961, 0.4465], ["O", 0.3462, 0.3438, 0.5425], ["O", 0.329, 0.5417, 0.7073], ["O", 0.2959, 0.4469, 0.4152], ["O", 0.4792, 0.1113, 0.7504], ["O", 0.0977, 0.2079, 0.3914], ["O", 0.4642, 0.8202, 0.8963], ["O", 0.1023, 0.4529, 0.7666], ["O", 0.1969, 0.8284, 0.4358], ["Zr", 0.2762, 0.2271, 0.6663], ["Zr", 0.682, 0.5128, 0.408], ["O", 0.3135, 0.3806, 0.3216], ["O", 0.5829, 0.0948, 0.6735], ["Zr", 0.1237, 0.8136, 0.3034], ["Zr", 0.3635, 0.7297, 0.7225], ["O", 0.024, 0.6369, 0.3194], ["Zr", 0.3497, 0.5631, 0.6277], ["O", 0.1661, 0.8401, 0.2308], ["Zr", 0.8525, 0.8202, 0.4897], ["Zr", 0.4124, 0.0486, 0.8263], ["Zr", 0.0509, 0.8691, 0.6896], ["O", 0.994, 0.3728, 0.6821], ["O", 0.9764, 0.0258, 0.8238], ["O", 0.7742, 0.3601, 0.6234], ["O", 0.2856, 0.8642, 0.3367], ["O", 0.859, 0.0935, 0.3983], ["O", 0.432, 0.2142, 0.647], ["Zr", 0.268, 0.53, 0.4806], ["Zr", 0.1654, 0.7419, 0.6137], ["O", 0.1122, 0.5511, 0.4915], ["Zr", 0.9525, 0.3738, 0.4996], ["Zr", 0.5202, 0.4793, 0.5377], ["O", 0.6899, 0.8134, 0.5384], ["Zr", 0.2836, 0.2569, 0.3855], ["O", 0.5939, 0.4172, 0.743], ["O", 0.3459, 0.8674, 0.6709], ["O", 0.83, 0.4247, 0.5204], ["O", 0.2422, 0.8018, 0.5435], ["Zr", 0.536, 0.9232, 0.6332], ["Hf", 0.2784, 0.4559, 0.775], ["O", 0.7896, 0.4568, 0.3667], ["Zr", 0.9597, 0.9845, 0.3555], ["O", 0.7901, 0.7002, 0.7598], ["O", 0.2986, 0.1337, 0.8078], ["Zr", 0.2776, 0.5274, 0.3544], ["O", 0.808, 0.2439, 0.3235], ["O", 0.9096, 0.8777, 0.5671], ["O", 0.1525, 0.1362, 0.6093], ["O", 0.5314, 0.596, 0.5991], ["Zr", 0.7568, 0.556, 0.7196], ["O", 0.5344, 0.2546, 0.841], ["O", 0.2687, 0.5095, 0.5572], ["Zr", 0.772, 0.0234, 0.5512], ["O", 0.8487, 0.9818, 0.4886], ["Zr", 0.1681, 0.2946, 0.5624], ["Zr", 0.9786, 0.2655, 0.748], ["O", 0.9566, 0.3643, 0.4154], ["O", 0.3626, 0.7332, 0.4664], ["O", 0.017, 0.8881, 0.3177], ["O", 0.0456, 0.14, 0.7098], ["Zr", 0.6252, 0.7369, 0.3773], ["O", 0.6527, 0.1954, 0.4201], ["O", 0.8176, 0.1464, 0.6884], ["O", 0.0961, 0.4299, 0.3277], ["Zr", 0.8778, 0.0213, 0.6716], ["O", 0.5875, 0.5619, 0.3636], ["Zr", 0.5876, 0.2238, 0.5991], ["O", 0.117, 0.3331, 0.4887], ["O", 0.196, 0.6975, 0.7464], ["Hf", 0.9968, 0.1438, 0.4598], ["O", 0.466, 0.5919, 0.493], ["Zr", 0.3551, 0.8222, 0.3956], ["Hf", 0.3926, 0.0486, 0.6835], ["O", 0.9575, 0.6123, 0.4368], ["Zr", 0.6487, 0.0854, 0.7485], ["H", 0.9373, 0.1003, 0.2715], ["H", 0.2361, 0.8364, 0.2161], ["H", 0.303, 0.3538, 0.287], ["H", 0.4712, 0.1118, 0.2916], ["H", 0.392, 0.0785, 0.9229], ["H", 0.6235, 0.2859, 0.8424], ["H", 0.2588, 0.794, 0.7948], ["H", 0.4143, 0.8585, 0.9046]]}, "structure_after_r2scan": {"lattice_angstrom": [[12.271, 0.0, 0.0], [-6.135, 10.627, 0.0], [0.0, 0.0, 26.449]], "sites_fractional": [["Mo", 0.1707, 0.6766, 0.0747], ["Te", 0.8426, 0.3475, 0.0074], ["Te", 0.8421, 0.348, 0.1415], ["Mo", 0.3419, 0.0191, 0.0745], ["Te", 0.0083, 0.6811, 0.0058], ["Te", 0.0061, 0.6794, 0.1428], ["Mo", 0.1729, 0.1801, 0.0742], ["Te", 0.8424, 0.8482, 0.0076], ["Te", 0.8428, 0.8487, 0.1414], ["Mo", 0.3427, 0.5188, 0.0746], ["Te", 0.009, 0.1824, 0.0057], ["Te", 0.0088, 0.1815, 0.143], ["Mo", 0.5156, 0.8486, 0.0739], ["Te", 0.1757, 0.5149, 0.0058], ["Te", 0.1757, 0.5149, 0.1435], ["Mo", 0.5122, 0.3497, 0.0749], ["Te", 0.175, 0.0156, 0.0058], ["Te", 0.1753, 0.0168, 0.1428], ["Mo", 0.6731, 0.6783, 0.0746], ["Te", 0.3429, 0.3494, 0.0075], ["Te", 0.3421, 0.349, 0.1416], ["Mo", 0.8422, 0.0182, 0.0743], ["Te", 0.5101, 0.6812, 0.0053], ["Te", 0.5101, 0.6818, 0.143], ["Mo", 0.6735, 0.1777, 0.0745], ["Te", 0.342, 0.8474, 0.0087], ["Te", 0.3452, 0.8482, 0.139], ["Mo", 0.8409, 0.5165, 0.0741], ["Te", 0.5105, 0.1838, 0.0069], ["Te", 0.5093, 0.1818, 0.1431], ["Mo", 0.0121, 0.8483, 0.0746], ["Te", 0.675, 0.5148, 0.0057], ["Te", 0.6763, 0.5151, 0.1434], ["Mo", 0.0122, 0.3486, 0.0747], ["Te", 0.6765, 0.0151, 0.0049], ["Te", 0.6767, 0.0149, 0.1433], ["Zr", 0.666, 0.267, 0.3474], ["Zr", 0.0552, 0.5466, 0.7116], ["O", 0.5507, 0.1978, 0.2901], ["O", 0.4047, 0.4391, 0.8171], ["O", 0.3982, 0.0212, 0.4482], ["O", 0.1493, 0.9058, 0.6201], ["O", 0.0356, 0.6999, 0.6743], ["O", 0.7069, 0.909, 0.6239], ["O", 0.9837, 0.1251, 0.3017], ["O", 0.7457, 0.6937, 0.4317], ["Zr", 0.6806, 0.0376, 0.4276], ["O", 0.2554, 0.3678, 0.6323], ["O", 0.2571, 0.0175, 0.5208], ["O", 0.3916, 0.6635, 0.79], ["O", 0.0002, 0.6463, 0.5674], ["O", 0.8822, 0.5014, 0.7331], ["Zr", 0.8012, 0.5157, 0.5749], ["O", 0.678, 0.8283, 0.8272], ["O", 0.3286, 0.2008, 0.4483], ["O", 0.1276, 0.2709, 0.7903], ["O", 0.8042, 0.9577, 0.7376], ["O", 0.603, 0.3934, 0.5752], ["O", 0.2122, 0.0742, 0.3711], ["Zr", 0.5255, 0.776, 0.5016], ["Zr", 0.8363, 0.8689, 0.7908], ["O", 0.8931, 0.8596, 0.6599], ["O", 0.7636, 0.6051, 0.6404], ["O", 0.4725, 0.8466, 0.5642], ["O", 0.855, 0.1767, 0.4927], ["O", 0.5326, 0.1736, 0.5247], ["O", 0.434, 0.6959, 0.3573], ["O", 0.5364, 0.9492, 0.3829], ["Zr", 0.5222, 0.8359, 0.8233], ["O", 0.7721, 0.8597, 0.3428], ["O", 0.9162, 0.1236, 0.5988], ["O", 0.0317, 0.8448, 0.4959], ["Zr", 0.1296, 0.1027, 0.7791], ["O", 0.5439, 0.8991, 0.7358], ["O", 0.5786, 0.0337, 0.8189], ["Zr", 0.0829, 0.7014, 0.4908], ["O", 0.2249, 0.0498, 0.7023], ["O", 0.0942, 0.1208, 0.5147], ["Hf", 0.9959, 0.5303, 0.3782], ["O", 0.6291, 0.8353, 0.4372], ["O", 0.3455, 0.8693, 0.8026], ["O", 0.0305, 0.9106, 0.7581], ["O", 0.4609, 0.7416, 0.6546], ["O", 0.4373, 0.0258, 0.5996], ["O", 0.1974, 0.6139, 0.3908], ["O", 0.3161, 0.3121, 0.7336], ["O", 0.5851, 0.4218, 0.4718], ["Zr", 0.4508, 0.3249, 0.7874], ["Zr", 0.9596, 0.2556, 0.3501], ["O", 0.5367, 0.3144, 0.384], ["O", 0.0003, 0.3514, 0.5697], ["O", 0.9987, 0.9689, 0.4281], ["O", 0.697, 0.1226, 0.5868], ["O", 0.1984, 0.6139, 0.6445], ["O", 0.8177, 0.212, 0.7782], ["O", 0.6013, 0.9849, 0.497], ["Hf", 0.8712, 0.2655, 0.6243], ["Zr", 0.1016, 0.9839, 0.5612], ["O", 0.3702, 0.0125, 0.8975], ["Zr", 0.7382, 0.7445, 0.6035], ["Zr", 0.408, 0.9691, 0.5253], ["Zr", 0.5065, 0.2207, 0.4531], ["O", 0.7488, 0.6386, 0.5406], ["Zr", 0.1985, 0.9926, 0.4449], ["O", 0.3414, 0.3422, 0.5393], ["O", 0.325, 0.5419, 0.7057], ["O", 0.2916, 0.443, 0.413], ["O", 0.4797, 0.115, 0.7493], ["O", 0.096, 0.206, 0.391], ["O", 0.4665, 0.8214, 0.8932], ["O", 0.1011, 0.4484, 0.7645], ["O", 0.1931, 0.8259, 0.4343], ["Zr", 0.2674, 0.224, 0.6656], ["Zr", 0.6784, 0.5095, 0.4063], ["O", 0.311, 0.3764, 0.3201], ["O", 0.5814, 0.1005, 0.6713], ["Zr", 0.1247, 0.8143, 0.3037], ["Zr", 0.3647, 0.733, 0.7221], ["O", 0.0276, 0.6361, 0.3183], ["Zr", 0.3463, 0.563, 0.6262], ["O", 0.1764, 0.8495, 0.2328], ["Zr", 0.8479, 0.8175, 0.488], ["Zr", 0.4187, 0.0529, 0.8264], ["Zr", 0.0458, 0.8645, 0.6891], ["O", 0.9938, 0.3673, 0.6797], ["O", 0.9812, 0.0238, 0.8231], ["O", 0.7702, 0.3581, 0.6214], ["O", 0.2863, 0.8627, 0.3369], ["O", 0.8579, 0.0898, 0.3969], ["O", 0.4259, 0.2121, 0.6456], ["Zr", 0.2635, 0.5263, 0.4785], ["Zr", 0.1608, 0.7403, 0.612], ["O", 0.1086, 0.5481, 0.4904], ["Zr", 0.9479, 0.3709, 0.4974], ["Zr", 0.5162, 0.477, 0.5355], ["O", 0.6864, 0.8113, 0.5375], ["Zr", 0.2811, 0.2535, 0.3837], ["O", 0.5967, 0.42, 0.742], ["O", 0.3459, 0.869, 0.6704], ["O", 0.8256, 0.4225, 0.5177], ["O", 0.2392, 0.7997, 0.5424], ["Zr", 0.5341, 0.924, 0.6329], ["Hf", 0.2798, 0.4555, 0.7731], ["O", 0.788, 0.4532, 0.3652], ["Zr", 0.9548, 0.9793, 0.354], ["O", 0.7997, 0.7021, 0.7553], ["O", 0.3021, 0.1351, 0.8071], ["Zr", 0.2746, 0.524, 0.3521], ["O", 0.8035, 0.236, 0.3241], ["O", 0.9059, 0.877, 0.5653], ["O", 0.1482, 0.1345, 0.6073], ["O", 0.5278, 0.5949, 0.5969], ["Zr", 0.7599, 0.5536, 0.7165], ["O", 0.5379, 0.2571, 0.8394], ["O", 0.266, 0.5094, 0.5553], ["Zr", 0.7693, 0.0206, 0.5504], ["O", 0.8442, 0.9794, 0.4873], ["Zr", 0.1648, 0.2926, 0.5608], ["Zr", 0.9791, 0.2619, 0.7462], ["O", 0.9537, 0.36, 0.414], ["O", 0.3594, 0.7327, 0.4666], ["O", 0.0096, 0.8797, 0.3178], ["O", 0.0515, 0.1397, 0.7065], ["Zr", 0.6205, 0.7338, 0.3764], ["O", 0.6492, 0.1917, 0.4188], ["O", 0.8142, 0.142, 0.6867], ["O", 0.0905, 0.4275, 0.3273], ["Zr", 0.8781, 0.02, 0.6696], ["O", 0.5833, 0.559, 0.3625], ["Zr", 0.5822, 0.2217, 0.5981], ["O", 0.113, 0.3307, 0.4873], ["O", 0.1945, 0.693, 0.7447], ["Hf", 0.9938, 0.1413, 0.4586], ["O", 0.4622, 0.5892, 0.4904], ["Zr", 0.3544, 0.8193, 0.395], ["Hf", 0.3901, 0.0497, 0.6831], ["O", 0.9576, 0.609, 0.4349], ["Zr", 0.6494, 0.0908, 0.7461], ["H", 0.9547, 0.1057, 0.2673], ["H", 0.2503, 0.8507, 0.2193], ["H", 0.3247, 0.3631, 0.2854], ["H", 0.4773, 0.1197, 0.2814], ["H", 0.3689, 0.0586, 0.9267], ["H", 0.6268, 0.294, 0.8452], ["H", 0.261, 0.7992, 0.7962], ["H", 0.4172, 0.8559, 0.907]]}, "definitions": "The barrier for holes is the channel's valence edge less the insulator's, and that for electrons is the insulator's conduction edge less the channel's. By our own rule, the glass's valence edge passes over one filled level for every 20 anions, which in oxides usually puts it 0.2 to 0.7 eV under the highest, and with nitrogen can put it further. Its conduction edge passes over up to as many empty levels that are spread over fewer than ten atoms.", "run_times": ["r²SCAN and HSE06 on the channel in our DFT code, 2 runs (3 to 12 atoms): 17 to 235 s each on 16 vCPUs (AMD EPYC, Intel Xeon).", "melt, quench and vibrations of the glass with PET-MAD, 6 runs (99 atoms): 2,124 to 2,845 s each on 4 vCPUs (AMD EPYC).", "r²SCAN relaxation of the glass in our DFT code, 6 runs (99 atoms): 138 to 307 s each on 16 vCPUs (AMD EPYC).", "levels of the glass in our DFT code, once with HSE06 and twice with dielectric-dependent PBE0, 6 runs (99 atoms): 221 to 571 s each on 16 vCPUs (AMD EPYC, Intel Xeon).", "melt and quench of the film with PET-MAD, 16 runs (150 atoms): 2,402 to 4,695 s each on 4 vCPUs (AMD EPYC).", "relaxation of the sheet on the film with PET-MAD and D3, 16 runs (186 atoms): 472 to 1,298 s each on 4 vCPUs (AMD EPYC).", "r²SCAN+rVV10 relaxation of the stack in our DFT code, 16 runs (186 atoms): 109 to 322 s each on 16 vCPUs (AMD EPYC, Intel Xeon)."]}